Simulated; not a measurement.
{"formula": "Ba3Fe2ZrO9", "space_group": "P-3m1", "property": "lattice thermal conductivity", "of": {"temperature_K": 300}, "method": {"name": "harmonic phonons by finite displacements in r²SCAN+U", "program": "Our DFT code for the forces and phonopy 4.13 for the interpolation, with our own scripts for the force constants and sums", "known_error": "In our tests of r²SCAN, 11 of 136 crystals with a measured structure had an imaginary mode, and in 7 crystals whose lowest mode was at 20i to 73i cm⁻¹, VASP's lay within 9 cm⁻¹ of it."}, "notes": ["The electrons are smeared by 0.15 eV, which weakens any anomaly that comes from the Fermi surface.", "r²SCAN can invent an imaginary mode in a magnetic metal: in our test it gave a stable ferromagnet (hcp Co) a large one, in two programs.", "The k-points can move a metal's low modes far: in our tests a denser mesh raised one by half in one metal, and made a large imaginary one real in another.", "The remaining notes are on the crystal's structure and ground state.", "r²SCAN+U can choose the wrong magnetic order, or give one to a crystal that really has none."], "caution": "Some of these results are doubtful; see the notes after them.", "values": {"conductivity_W_per_m_K": null}, "structure": {"cell": {"a": 5.709, "c": 6.993}, "sites": [["Ba", "1a", 0, 0, 0], ["Ba", "2d", "1/3", "2/3", 0.3249], ["Fe", "2d", "1/3", "2/3", 0.8351], ["Zr", "1b", 0, 0, 0.5], ["O", "3e", 0.5, 0, 0], ["O", "6i", 0.1718, 0.8282, 0.6742]], "relaxed_in": "r²SCAN+U (U = 2.5 eV on Fe)", "starting_structure": "a calculated one from the Alexandria database"}, "ground_state": {"method": "r²SCAN+U", "program": "our DFT code", "energy_above_hull_meV_per_atom": 41, "magnetic_order": "ferromagnetic"}, "notes_on_the_results": {"notes": ["No conductivity was calculated, since the Boltzmann equation needs every phonon to be real.", "There are imaginary modes at 3 of the 4 wavevectors that were calculated. The lowest calculated mode is 101i cm⁻¹ at Γ. It has 91% of its kinetic energy on O. O moves furthest. So the crystal, as calculated, would distort at 0 K, unless zero-point motion prevents it. Heat can make such a structure stable, which harmonic phonons can't show.", "The remaining notes are on the crystal's structure and ground state.", "The Fe ions lie on a symmetry axis and, by a rough count from the net moment, may have their d level partly filled, and no run started from a Jahn–Teller distortion that alternates from ion to ion. So r²SCAN+U could have missed a gap that needs such a distortion, or an order of the orbitals or charges.", "The crystal comes out as a metal with its U, which suits insulators: a U favours moments, and an order of charges or orbitals that would open a gap can be missed."]}, "run_times": {"this_property": ["Our DFT code, r²SCAN+U single point, 84 runs (spin-polarised): from 14 s (15 atoms, 288 k-points) to 8.0 min (30 atoms, 400 k-points) on 16 vCPUs, summing to 3.6 h.", "phonopy, phonon spectrum and thermal properties from given force constants (15 atoms): 2 s on 4 vCPUs (Intel Xeon).", "phonopy, phonon density of states from given force constants (15 atoms): 2 s on 4 vCPUs (Intel Xeon).", "Together these used 57 vCPU-hours."]}}